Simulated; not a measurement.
{"formula": "Ti3TaC4", "space_group": "Cmmm", "property": "relaxed structure and formation energy", "method": {"name": "r²SCAN", "program": "dft", "known_error": "On alloys and other crystals with few anions or none in our tests, it missed measured formation enthalpies by 0.05 eV per atom and volumes by 1.5% on average. Its competing phases and elements may have used any of our builds. Put on one zero, their energies agreed within 0.13 meV per atom in nine of ten, but about one magnetic run in fifty ended in another state."}, "notes": ["A learned potential took the relaxation's first steps, and DFT finished it. No distortion of lower symmetry was looked for, except any that an order of spins or orbitals brings, so the crystal may be unstable against one.", "The values with spin–orbit coupling rest on a further run, with no atom moved. All the others leave it out.", "The hull is built from a list of measured and predicted phases of these elements, in the same method. Most of those were relaxed by a learned potential and then loosely by DFT, which in a few left the potential's cell as it was.", "In our tests the cohesive energies of 22 transition metals missed by 0.4 eV per atom on average, and a compound carries its elements' errors in proportion.", "The states at the Fermi level are averaged over about 0.1 eV.", "A label such as Ti1 counts that element's sites, in the structure's order.", "The formation energy is relative to ω-Ti (lower in r²SCAN than its usual form), bcc Ta and graphite."], "values": {"formation_energy_eV_per_atom": -0.962, "energy_above_hull_meV_per_atom": 3, "cohesive_energy_eV_per_atom": 7.52, "band_gap_eV": 0.0, "states_at_fermi_level_per_eV_per_atom": 0.21, "unenhanced_sommerfeld_coefficient_mJ_per_K2_per_mol_of_atoms": 0.5, "density_g_per_cm3": 7.44, "volume_Å3_per_atom": 10.4, "magnetic_order": "none", "formation_energy_with_spin_orbit_eV_per_atom": -0.961, "band_gap_with_spin_orbit_eV": 0.0, "states_at_fermi_level_with_spin_orbit_per_eV_per_atom": 0.21, "dimensions_of_bonding": 3, "is_polar": false, "nearest_neighbours_Å": {"Ti–C": 2.17, "Ta–C": 2.19}, "neighbours": {"Ti1": "6 C at 2.17 Å, 10 Ti at 3.09 Å and 2 Ta at 3.09 Å [TiC₆ octahedron]", "Ti2": "6 C at 2.18 Å, 8 Ti at 3.09 Å and 4 Ta at 3.09 Å [TiC₆ octahedron]", "Ta": "6 C at 2.19 Å, 10 Ti at 3.09 Å and 2 Ta at 3.09 Å [TaC₆ octahedron]", "C1": "4 Ti (2 at 2.17 and 2 at 2.18 Å) and 2 Ta at 2.19 Å", "C2": "5 Ti (1 at 2.17 and 4 at 2.18 Å) and 1 Ta at 2.19 Å"}, "lowest_mixture_of_other_formulas": [{"formula": "Ti4TaC5", "space_group": "I4/m", "share_of_atoms": 0.625, "formation_energy_eV_per_atom": -0.974, "structure_is_by_analogy": true}, {"formula": "Ti2TaC3", "space_group": "Pnma", "share_of_atoms": 0.375, "formation_energy_eV_per_atom": -0.95, "structure_is_from": "Alexandria"}], "energy_above_that_mixture_meV_per_atom": 3}, "structure": {"cell": {"a": 6.172, "b": 8.722, "c": 3.09}, "sites": [["Ti", "2a", 0, 0, 0], ["Ti", "4f", 0.25, 0.25, 0.5], ["Ta", "2b", 0.5, 0, 0], ["C", "4h", 0.2478, 0, 0.5], ["C", "4i", 0, 0.249, 0]], "relaxed_in": "r²SCAN", "before_relaxation": {"source": "a calculated one from the Alexandria database", "space_group": "Cmmm", "cell": {"a": 6.184, "b": 8.737, "c": 3.104}, "sites": [["Ti", "2a", 0, 0, 0], ["Ti", "4f", 0.25, 0.25, 0.5], ["Ta", "2b", 0.5, 0, 0], ["C", "4h", 0.2471, 0, 0.5], ["C", "4i", 0, 0.2488, 0]]}}, "notes_on_the_results": {"notes": ["Through its 6 C, Ti1 shares edges with 10 Ti and 2 Ta, and corners with 6 Ta. Through its 6 C, Ti2 shares edges with 8 Ti and 4 Ta, and corners with 6 Ti (Ti–C–Ti 179 to 180°). Through its 6 C, Ta shares edges with 10 Ti and 2 Ta, and corners with 6 Ti.", "Another structure of this formula, one from our own calculations in space group Pm-3m, lies 2 meV per atom below the crystal, which counts as a tie, and has nearly the same volume.", "The relaxed crystal is itself among the listed phases, one from Alexandria.", "No lower state came from starting with parallel spins."]}, "run_times": {"relaxation_and_ground_state": ["The learned potential PET-MAD, first guess at the structure, which DFT may not use (8 atoms): 11 s on 4 vCPUs (Intel Xeon).", "r²SCAN single point, 5 runs (8 atoms): from 7 s (384 k-points, light settings) to 11 s (1,024 k-points) on 4 vCPUs (AMD EPYC), summing to 43 s.", "r²SCAN relaxation, 2 runs (8 atoms): 6 s (432 k-points, 6 steps) and 7 s (1,024 k-points, 4 steps) on 16 vCPUs (AMD EPYC).", "r²SCAN single point with band energies (8 atoms, 540 k-points, bands at 403 k-points): 9 s on 16 vCPUs (AMD EPYC).", "r²SCAN single point with density of states (8 atoms, 250 k-points, 2,000-point k-mesh for the density of states): 16 s on 4 vCPUs (AMD EPYC).", "r²SCAN+SOC single point with density of states (8 atoms, 250 k-points, 2,000-point k-mesh for the density of states): 16 s on 16 vCPUs (AMD EPYC).", "Together these used 15 vCPU-minutes."]}}